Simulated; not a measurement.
{"formula": "Bi2O2(SO3)", "space_group": "P1", "property": "orbital make-up of the electronic states", "method": {"name": "r²SCAN, with Löwdin's projections of the states", "program": "our DFT code", "known_error": "In our tests on 61 crystals, our DFT code and VASP agreed within 0.05 eV on a centre and 1 point on a share nine times in ten, but another choice of orbitals often changes a share by 10 to 60% of itself, and typically moves a centre by 0.1 eV, or by 0.3 for an early metal's d and 0.7 for a metal's p."}, "notes": ["Our DFT code projects the states on free atoms' orbitals, made orthogonal by Löwdin's method, and our own script averages over energy, so counts and shares are approximate.", "A shell's centre is the mean energy of the middle 80% of its filled states, over all its element's atoms, and its marks are the means around their 10% and 90% points. Its count includes its share of the bonds, so a formally empty shell has one too.", "What a shell has below the lowest energy that is counted, as in the 2s bands of N, O and F, is left out, so its count can be short.", "Energies are from the valence-band top, and states are counted down to −12 eV, or −17 for Bi 6s. A shell may have gaps between its marks, so its centre is a mean and needn't be a level. Weight in a distant band can pull a mark far out, and the centre too.", "The shares of the highest filled and the lowest empty state are means over any states that are degenerate with them. Those within 0.3 eV can differ, since a flatter band nearby can outweigh that state.", "The rest of the states lies in shells that aren't named, such as most elements' outer s, or in no orbital, as between the atoms.", "These states are calculated without spin–orbit coupling, which would split Bi 6p.", "The remaining notes are on the crystal's structure and ground state.", "With spin–orbit coupling a gap in r²SCAN is usually too narrow, so it needn't be nearer the real one than the gap without."], "values": {"filled_shells": {"Bi 6s": {"electrons_per_atom": 1.8, "centre_eV": -8.88, "lower_mark_eV": -11.1, "upper_mark_eV": -1.9}, "Bi 6p": {"electrons_per_atom": 1.4, "centre_eV": -4.03, "lower_mark_eV": -7.1, "upper_mark_eV": -1.8}, "S 3p": {"electrons_per_atom": 2.0, "centre_eV": -5.96, "lower_mark_eV": -8.7, "upper_mark_eV": -1.0}, "O 2p": {"electrons_per_atom": 4.9, "centre_eV": -3.54, "lower_mark_eV": -7.8, "upper_mark_eV": -1.4}}, "shares_within_0.3_eV_of_the_valence_band_top_percent": {"O 2p": 59, "S 3p": 15, "Bi 6s": 6, "Bi 6p": 4, "the rest": 15}, "shares_within_0.3_eV_of_the_conduction_band_bottom_percent": {"Bi 6p": 74, "O 2p": 8, "S 3p": 3, "Bi 6s": 1, "the rest": 14}, "shares_of_the_highest_filled_state_percent": {"O 2p": 59, "S 3p": 16, "Bi 6s": 7, "Bi 6p": 4, "the rest": 15}, "shares_of_the_lowest_empty_state_percent": {"Bi 6p": 75, "O 2p": 6, "S 3p": 2, "the rest": 16}}, "structure": {"cell": {"a": 4.154, "b": 4.244, "c": 6.966, "alpha": 105.49, "beta": 99.94, "gamma": 91.96}, "sites": [["Bi", "1a", 0, 0, 0], ["Bi", "1a", 0.4468, 0.3031, 0.6461], ["S", "1a", 0.7728, 0.5713, 0.3531], ["O", "1a", 0.1379, 0.5208, 0.3791], ["O", "1a", 0.5254, 0.8237, 0.8094], ["O", "1a", 0.644, 0.3762, 0.128], ["O", "1a", 0.7464, 0.9236, 0.355], ["O", "1a", 1.0029, 0.3303, 0.8113]], "relaxed_in": "r²SCAN", "starting_structure": "a calculated one from the Alexandria database"}, "ground_state": {"method": "r²SCAN", "program": "our DFT code", "energy_above_hull_meV_per_atom": 102, "magnetic_order": "none"}, "notes_on_the_results": {"notes": ["The remaining notes are on the crystal's structure and ground state.", "Without spin–orbit coupling, a wide gap in r²SCAN of an oxide of Bi is typically within about 10% of the measured edge of absorption."]}, "run_times": {"this_property": ["Our DFT code, r²SCAN single point with density of states (8 atoms, 144 k-points, 1,764-point k-mesh for the density of states): 36 s on 16 vCPUs (AMD EPYC)."]}}